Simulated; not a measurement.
{"formula": "Ti3TaC4", "space_group": "Pm-3m", "property": "Bader charges", "method": {"name": "r²SCAN, with Bader's analysis of the density", "program": "our DFT code", "known_error": "In our tests on over 100 crystals, our DFT code's and VASP's mean charges of an element differed by 0.01 e in the median, and by about 0.3 e at most, in perchlorates, where our DFT code's match a calculation with all the electrons."}, "notes": ["A Bader charge is not an oxidation state: in a salt it's usually smaller, and in an alloy it also counts how the atoms share the space.", "Our own script averages the atoms' charges, and gives any maximum of the density on a bond between two like atoms of a non-metal or metalloid to those atoms.", "Electrons between the atoms, as in an electride, count as an atom's unless the density has a maximum there.", "The values leave out spin–orbit coupling."], "structure": {"cell": {"a": 4.366}, "sites": [["Ti", "3c", 0, 0.5, 0.5], ["Ta", "1a", 0, 0, 0], ["C", "1b", 0.5, 0.5, 0.5], ["C", "3d", 0.5, 0, 0]], "relaxed_in": "r²SCAN", "starting_structure": "a calculated one, made by putting other elements into a structure from the Materials Project or the Crystallography Open Database and relaxing it with the learned potential PET-OMat"}, "values": {"mean_charges_e": {"Ti": 1.79, "Ta": 2.1, "C": -1.86}, "mean_basin_volumes_Å3": {"Ti": 7.8, "Ta": 10.4, "C": 12.3}}, "ground_state": {"method": "r²SCAN", "program": "our DFT code", "energy_above_hull_meV_per_atom": 0, "magnetic_order": "none"}, "run_times": {"this_property": ["Our DFT code, r²SCAN single point with Bader charges (8 atoms, 11×11×11 k-mesh): 10 s on 4 vCPUs (AMD EPYC)."]}}